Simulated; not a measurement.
{"formula": "Pd8AlBi2", "space_group": "C2/m", "property": "electric field gradients and quadrupole couplings", "method": {"name": "r²SCAN", "program": "our DFT code", "known_error": "In our tests on 74 crystals, 83 quadrupole couplings of various elements lay typically 10% from the measured ones, and within 25% four times in five, though small ones can be far off."}, "notes": ["The gradients are for atoms at rest. Vzz is the tensor's principal value of largest size. A coupling is the size of eQVzz/h, for the isotope's tabulated quadrupole moment Q (Stone, IAEA, INDC(NDS)-0833, 2021, and for Bi arXiv:2503.19488). A site's number counts its element's sites in the structure's order. The gradients are calculated with harder PAW data than usual, which can change the gradients at elements other than Bi by about a tenth.", "Spin–orbit coupling is left out, which can move the gradients at and beside Bi. In our tests it moved some heavy elements' by next to nothing, and Bi's in Bi₂Se₃ by over half."], "caution": "Some of these results are doubtful; see the notes after them.", "values": {"sites": {"Pd1": {"Vzz_1e21_V_per_m2": 2.78, "asymmetry": 0.36, "isotope": "105Pd", "quadrupole_coupling_size_MHz": 44.4, "highest_NQR_line_MHz": 13.0}, "Pd2": {"Vzz_1e21_V_per_m2": -2.74, "asymmetry": 0.73, "isotope": "105Pd", "quadrupole_coupling_size_MHz": 43.7, "highest_NQR_line_MHz": 12.1}, "Pd3": {"Vzz_1e21_V_per_m2": 2.45, "asymmetry": 0.69, "isotope": "105Pd", "quadrupole_coupling_size_MHz": 39.0, "highest_NQR_line_MHz": 10.9}, "Pd4": {"Vzz_1e21_V_per_m2": 4.03, "asymmetry": 0.34, "isotope": "105Pd", "quadrupole_coupling_size_MHz": 64.4, "highest_NQR_line_MHz": 18.9}, "Al": {"Vzz_1e21_V_per_m2": -1.34, "asymmetry": 0.42, "isotope": "27Al", "quadrupole_coupling_size_MHz": 4.74, "highest_NQR_line_MHz": 1.38}, "Bi": {"Vzz_1e21_V_per_m2": -14.8, "asymmetry": 0.42, "Vzz_axis": "towards a neighbouring Pd", "isotope": "209Bi", "quadrupole_coupling_size_MHz": 151, "highest_NQR_line_MHz": 24.8}}}, "structure": {"cell": {"a": 14.837, "b": 4.22, "c": 6.195, "beta": 106.42}, "sites": [["Pd", "4i", 0.0806, 0, 0.4307], ["Pd", "4i", 0.1628, 0, 0.9261], ["Pd", "4i", 0.3446, 0, 0.7913], ["Pd", "4i", 0.4713, 0, 0.2233], ["Al", "2a", 0, 0, 0], ["Bi", "4i", 0.3043, 0, 0.3326]], "relaxed_in": "r²SCAN", "starting_structure": "a calculated one from the Alexandria database"}, "ground_state": {"method": "r²SCAN", "program": "our DFT code", "energy_above_hull_meV_per_atom": 41, "magnetic_order": "none"}, "notes_on_the_results": {"notes": ["By Löwdin's projections, Bi's p orbital along the axis of Vzz holds 1.08 electrons, and the two across it 1.02 each on average. These counts move charge from anions to cations, so they compare only between sites with like neighbours, and to about 0.03 electron. In our tests an imbalance of under 0.2 electron followed the gradient poorly.", "The gradient at Pd1, Pd2, Pd3 and Pd4 is what is left of large parts that cancel. In our repeats of gradients over 0.3 × 10²¹ V/m² that passed our other checks, our DFT code's and VASP's sizes differed by over a quarter at 3 of 36 sites of Pd and 12 of 55 of Pt.", "At Pd1, Pd2, Pd3, Pd4 and Al, a coarser mesh of k-points may change the gradient by up to a quarter, or by 0.04 × 10²¹ V/m² where it is small."]}, "run_times": {"this_property": ["Our DFT code, r²SCAN single point with electric field gradients, 2 runs (11 atoms, 800 eV cutoff): 65 s (512 k-points) and 90 s (1,125 k-points) on 16 vCPUs (Intel Xeon).", "Our DFT code, r²SCAN single point (11 atoms, 512 k-points): 40 s on 16 vCPUs (Intel Xeon).", "Together these used 52 vCPU-minutes."]}}